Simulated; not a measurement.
{"formula": "BeTe", "space_group": "F-43m", "property": "relaxed structure and ground state", "method": {"name": "revPBE+D3", "program": "dft", "in_general": "The crystal is relaxed with density functional theory in a plane-wave PAW code, using revPBE+D3, with spin. That is revPBE, a GGA functional, with the D3(BJ) correction for dispersion forces. DFT starts from a learned potential's guess (PET-MAD or PET-OMat) where that lies near the starting structure, and from the starting structure too where the guess goes far. A few collinear magnetic orders are tried wherever a moment survives, and the relaxation keeps the starting symmetry unless such an order lowers it. All this is at 0 K, for perfectly ordered crystals, without zero-point energy, spin–orbit coupling or a Hubbard U.", "caveats": ["Spin–orbit coupling, which is left out, may narrow this gap. In our tests on 257 tellurides, pooled over methods from PBE and r²SCAN to hybrids and G₀W₀, it took 0.2 eV off the gap in the median, and up to 0.6."]}, "structure": {"cell": {"a": 5.544}, "sites": [["Be", "4a", 0, 0, 0], ["Te", "4c", 0.25, 0.25, 0.25]], "relaxed_in": "revPBE+D3", "starting_structure": "a calculated one from the Materials Project", "before_relaxation": {"space_group": "F-43m", "cell": {"a": 5.663}, "sites": [["Be", "4a", 0, 0, 0], ["Te", "4c", 0.25, 0.25, 0.25]]}}, "values": {"volume_Å3_per_atom": 21.29, "density_g_per_cm3": 5.33, "formation_energy_eV_per_atom": -0.237, "band_gap_eV": 1.93, "least_direct_gap_eV": 3.61, "magnetic_order": "none"}, "notes_on_the_results": {"notes": ["Relaxed BeTe: space group F-43m, 2 atoms in the primitive cell, 21.29 Å³ per atom, 5.33 g/cm³", "Neighbours: Be has 4 Te at 2.40 Å [BeTe₄ tetrahedron]. Te has 4 Be at 2.40 Å. The shortest Be–Be distance is 3.92 Å.", "Formation energy: −0.237 eV per atom, from hcp Be (space group P6_3/mmc) and trigonal Te (space group P3_121).", "Magnetism: no moments survive from a start with parallel spins.", "Band gap (revPBE+D3): 1.93 eV, indirect, from Γ to X. The least direct gap is 3.61 eV, at Γ. Spin–orbit coupling, which is left out, may narrow this gap. In our tests on 257 tellurides, pooled over methods from PBE and r²SCAN to hybrids and G₀W₀, it took 0.2 eV off the gap in the median, and up to 0.6."]}, "run_times": {"this_calculation": ["revPBE+D3 single point, 2 runs (2 atoms): 2 s (6×6×6 k-mesh, spin-polarised) and 2 s (1,024 k-points) on 4 vCPUs (Intel Xeon).", "revPBE+D3 relaxation (2 atoms, 6×6×6 k-mesh, 5 steps): 8 s on 4 vCPUs (Intel Xeon).", "revPBE+D3 single point with band energies, 2 runs (2 atoms, 6×6×6 k-mesh): 1 s (bands at 11 k-points) and 2 s (bands at 68 k-points) on 4 vCPUs (Intel Xeon).", "s-dftd3, D3 dispersion energies at several volumes (2 atoms): 1 s on 4 vCPUs (AMD EPYC).", "Together these used 64 vCPU-seconds."]}}